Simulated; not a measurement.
{"material": "amorphous SiO₂/largely crystalline HfO₂ with an oxide layer of 75% Nd and 25% In", "family": "dipole layers between amorphous silica and largely crystalline hafnia", "design": {"dopant": "In", "codopant": "Nd", "share": 75}, "added_cations_1e14_per_cm2": {"In": 1.81, "Nd": 5.44}, "method": "Learned potentials made this structure. NEP89 quenched the two films, and PET-MAD relaxed them, and then, with every mass set to 25 u, melted the middle of the stack at 5000 K, held it at 3200 K for 4.5 ps, cooled it to 1400 K in 9 ps and then to 100 K, and relaxed it. r²SCAN in our DFT code at 500 eV (PAW, Γ point, dipole correction) then relaxed it for up to 12 steps, towards 0.12 eV/Å. Atoms tagged 0 stayed where the potentials put them, and those tagged 2 moved as one body. The undoped stacks' and crystalline oxides' values were calculated beforehand in our DFT code, with the same PAW files. A threshold shift is the vacuum step of a blank, which is the same stack with a layer of HfO₂, less this stack's. The learned potential is poor for open 4f shells, so it melted La in place of Nd, and only the DFT relaxation tells the two apart. There Nd is trivalent, with its 4f electrons held in the core, so their levels are left out of the gap.", "check_against_measurements": "This method missed its check: for six elements, differences between mean shifts were 0.32 V off, where 0.25 was allowed and predicting no change gives 0.44. That supports a large change's direction, and not its size. The other quantities are unchecked. No measured shift was compared for In. No measured shift was compared for Nd.", "limits": "There is no silicon channel, gate metal or fixed charge, and the layer was put at the interface by hand. The potentials have no explicit long-range electrostatics. PET-MAD's energies favour large dipoles more than r²SCAN's do, so it probably exaggerates differences between layers. The slab's free faces can set its gap. The melt's height is fixed by an assumed volume for each oxide, which the added thickness mostly repeats.", "note": "This is one small glass. Its step scatters from glass to glass by 0.6 to 1.2 V, depending on the layer, so only the mean of many is a prediction. A state's shares are as our DFT code divides it among the atoms, and another division would give other shares.", "caution": "Some of these results are doubtful; see the notes after them.", "zero_of_the_shifts": "The blank only adds HfO₂ to HfO₂, which should shift nothing, yet its vacuum step lies 0.26 ± 0.05 V from that of the stack with no layer, for an unknown cause. So the zero of these shifts is unsure by about that much, and those from the blank were mostly more negative than the measured ones.", "threshold_shift_of_all_cells_V": {"mean": -0.506, "standard_error": 0.07, "cells": 128, "mean_from_the_stack_with_no_layer": -0.242}, "r2SCAN": {"vacuum_step_hafnia_less_silica_eV": -0.851, "slab_gap_eV": 4.164, "highest_filled_state_shares": {"O": 0.93, "Si": 0.0, "Hf": 0.06, "Nd": 0.01, "In": 0.0}, "lowest_empty_state_shares": {"O": 0.58, "Si": 0.04, "Hf": 0.12, "Nd": 0.05, "In": 0.21}, "threshold_shift_V": -0.5, "largest_force_left_eV_per_angstrom": 0.33, "dopants": {"In": {"effective_coordination_number": 5.03, "oxygen_bond_angstrom": 2.148, "share_of_its_oxygens_on_Si": 0.36, "share_of_its_oxygens_on_Hf": 0.73}, "Nd": {"effective_coordination_number": 6.18, "oxygen_bond_angstrom": 2.442, "share_of_its_oxygens_on_Si": 0.4, "share_of_its_oxygens_on_Hf": 0.7}}, "Si_O_Si_bridges": 41, "oxygens_on_one_Si": 14, "O_O_bonds": 0}, "structure_from_the_learned_potentials": {"cell_angstrom": [10.5, 10.5, 29.0], "elements": "O O O O Si O O Si O Si O Si O O O O O Si Si O O Si Si Si O Si O O O Si O O O Si Si O O O Si O Si O O Si O Si O O Si O O O O O Si O O O O O O Si O Si Si O O O Si O O Si O O Hf O O O O O Hf O Hf Hf O O O Hf Hf O Hf Hf O O Hf Hf O O O O O O O O O Hf O O Hf Hf O O O O O O O Hf O O O Hf Hf Hf O Hf Hf O O O Hf O O O Hf O O O Hf O Hf O Hf O O O O O Nd O O O O In In O Nd O Nd O Nd Nd O Nd", "tags": "11101010110011101010101001111111010100000111000000000001100111001111000111221212221211212222211111112212122121221211212111211122221221122111212211111111111111111111", "positions_angstrom": [[1.56, 8.108, 12.256], [8.031, 8.382, 9.601], [9.936, 2.305, 11.869], [5.884, 2.443, 5.406], [0.644, 2.959, 10.998], [0.564, 1.267, 5.32], [7.354, 2.178, 11.929], [8.22, 1.629, 8.206], [8.879, 6.014, 9.235], [4.224, 5.11, 10.284], [4.979, 0.571, 7.171], [3.121, 4.092, 7.588], [6.77, 6.241, 13.181], [2.942, 6.246, 14.334], [10.316, 6.127, 11.616], [8.508, 2.124, 5.166], [0.152, 9.108, 9.59], [9.2, 8.319, 5.783], [1.313, 8.137, 8.916], [8.0, 7.351, 5.177], [5.677, 1.024, 9.706], [5.835, 0.018, 8.424], [9.235, 9.157, 10.428], [1.862, 1.843, 8.683], [3.276, 1.653, 5.537], [4.299, 7.801, 8.974], [8.517, 2.284, 9.617], [3.226, 4.874, 9.022], [10.213, 7.11, 14.004], [0.089, 7.498, 12.477], [0.124, 4.176, 10.04], [0.914, 6.613, 9.286], [7.012, 6.582, 7.454], [10.28, 5.732, 10.032], [3.934, 6.487, 6.075], [2.85, 8.379, 9.474], [9.583, 1.3, 7.402], [5.411, 6.386, 5.381], [4.66, 1.943, 6.355], [0.157, 7.94, 5.134], [6.974, 6.236, 5.852], [8.596, 0.095, 10.874], [3.267, 1.908, 9.532], [8.639, 1.728, 11.113], [1.915, 0.639, 7.591], [9.534, 1.0, 5.799], [1.792, 3.168, 7.72], [2.84, 7.321, 5.216], [8.152, 7.243, 8.414], [7.395, 0.229, 8.018], [2.162, 9.77, 5.33], [4.149, 7.168, 7.517], [7.429, 4.682, 5.534], [3.195, 5.057, 6.3], [1.643, 8.293, 5.713], [5.154, 3.712, 10.319], [4.87, 6.605, 9.948], [9.048, 9.944, 5.532], [7.467, 2.858, 7.448], [5.293, 8.473, 13.303], [1.852, 3.376, 11.936], [6.293, 7.418, 14.159], [4.41, 3.12, 7.444], [1.981, 0.748, 5.946], [4.619, 2.089, 10.399], [0.806, 1.762, 9.87], [5.369, 9.034, 8.871], [1.016, 4.362, 14.482], [7.337, 3.072, 5.84], [9.196, 7.953, 7.386], [1.437, 8.235, 7.31], [10.29, 6.648, 17.681], [3.866, 8.296, 20.245], [9.368, 0.511, 18.217], [2.174, 0.436, 23.438], [0.422, 6.835, 23.863], [8.423, 0.583, 14.082], [2.178, 9.683, 21.854], [10.149, 5.916, 19.142], [5.675, 9.69, 21.851], [9.174, 0.438, 23.436], [5.675, 7.164, 22.052], [7.56, 1.762, 18.437], [5.674, 0.44, 23.435], [3.88, 1.332, 16.704], [4.143, 3.67, 14.616], [5.674, 1.914, 22.045], [2.332, 9.539, 19.708], [7.426, 8.277, 22.334], [7.425, 4.395, 23.808], [5.674, 5.69, 23.44], [0.426, 3.023, 22.336], [3.926, 4.394, 23.811], [6.859, 3.944, 15.876], [8.199, 2.411, 14.915], [9.065, 4.354, 19.784], [9.432, 5.792, 16.549], [8.54, 4.059, 13.781], [2.633, 8.852, 17.827], [0.737, 0.367, 16.168], [0.425, 4.393, 23.808], [9.175, 7.158, 22.042], [4.406, 5.475, 18.543], [7.428, 6.837, 23.862], [1.966, 3.175, 17.95], [7.426, 3.027, 22.334], [2.175, 7.156, 22.048], [9.883, 2.567, 15.887], [3.924, 8.275, 22.338], [9.856, 5.24, 14.658], [7.425, 9.645, 23.81], [0.423, 9.642, 23.805], [7.374, 3.07, 20.194], [2.175, 1.906, 22.047], [7.407, 8.264, 20.206], [1.805, 0.73, 18.601], [3.923, 6.836, 23.866], [0.283, 1.967, 17.57], [9.176, 1.909, 22.047], [3.844, 5.229, 11.858], [5.628, 8.308, 17.888], [2.705, 4.449, 13.485], [3.924, 3.026, 22.336], [5.361, 2.702, 15.926], [9.153, 3.072, 18.267], [5.64, 4.358, 19.622], [2.174, 5.686, 23.44], [5.674, 4.442, 21.853], [3.924, 1.586, 23.862], [3.926, 9.644, 23.812], [3.532, 1.963, 18.671], [7.424, 1.587, 23.86], [9.172, 9.686, 21.852], [0.362, 3.438, 20.24], [5.662, 9.239, 19.623], [9.176, 4.436, 21.85], [0.425, 1.584, 23.866], [7.061, 0.182, 19.408], [2.564, 10.291, 16.489], [5.51, 6.737, 15.431], [9.174, 5.689, 23.434], [4.146, 0.274, 19.542], [0.426, 8.272, 22.334], [2.177, 4.435, 21.855], [0.527, 8.701, 20.136], [7.221, 1.342, 16.525], [9.411, 8.051, 17.694], [7.47, 8.277, 14.924], [9.065, 9.777, 15.769], [3.078, 9.061, 15.104], [9.472, 8.534, 11.902], [5.546, 2.789, 18.195], [1.361, 6.485, 17.413], [9.092, 9.373, 19.584], [3.256, 7.983, 13.339], [7.307, 5.386, 19.122], [6.343, 0.238, 12.772], [4.624, 1.698, 11.945], [7.075, 6.687, 17.198], [6.13, 1.96, 14.261], [6.164, 4.101, 12.851], [2.014, 4.986, 19.506], [3.862, 3.286, 20.185], [3.549, 6.974, 16.65]]}, "structure_after_r2SCAN": {"cell_angstrom": [10.5, 10.5, 29.0], "elements": "O O O O Si O O Si O Si O Si O O O O O Si Si O O Si Si Si O Si O O O Si O O O Si Si O O O Si O Si O O Si O Si O O Si O O O O O Si O O O O O O Si O Si Si O O O Si O O Si O O Hf O O O O O Hf O Hf Hf O O O Hf Hf O Hf Hf O O Hf Hf O O O O O O O O O Hf O O Hf Hf O O O O O O O Hf O O O Hf Hf Hf O Hf Hf O O O Hf O O O Hf O O O Hf O Hf O Hf O O O O O Nd O O O O In In O Nd O Nd O Nd Nd O Nd", "tags": "11101010110011101010101001111111010100000111000000000001100111001111000111221212221211212222211111112212122121221211212111211122221221122111212211111111111111111111", "positions_angstrom": [[1.483, 7.793, 12.208], [7.993, 8.371, 9.585], [9.811, 2.315, 11.805], [5.884, 2.443, 5.406], [0.49, 2.877, 10.837], [0.564, 1.267, 5.32], [7.208, 1.964, 11.988], [8.22, 1.629, 8.206], [8.843, 5.99, 9.194], [4.124, 5.132, 10.362], [4.979, 0.571, 7.171], [3.121, 4.092, 7.588], [6.702, 5.87, 12.894], [2.373, 5.795, 14.314], [10.187, 5.877, 11.588], [8.508, 2.124, 5.166], [0.131, 9.074, 9.58], [9.2, 8.319, 5.783], [1.286, 8.1, 8.917], [8.0, 7.351, 5.177], [5.64, 1.019, 9.713], [5.835, 0.018, 8.424], [9.223, 9.086, 10.428], [1.862, 1.843, 8.683], [3.276, 1.653, 5.537], [4.269, 7.794, 8.984], [8.399, 2.222, 9.656], [3.216, 4.866, 9.031], [9.993, 6.874, 13.932], [-0.008, 7.271, 12.444], [0.024, 4.082, 9.846], [0.872, 6.575, 9.296], [7.012, 6.582, 7.454], [10.224, 5.644, 9.969], [3.934, 6.487, 6.075], [2.815, 8.357, 9.475], [9.583, 1.3, 7.402], [5.411, 6.386, 5.381], [4.66, 1.943, 6.355], [0.157, 7.94, 5.134], [6.974, 6.236, 5.852], [8.598, 0.011, 10.901], [3.236, 1.899, 9.524], [8.508, 1.63, 11.146], [1.915, 0.639, 7.591], [9.534, 1.0, 5.799], [1.792, 3.168, 7.72], [2.84, 7.321, 5.216], [8.152, 7.243, 8.414], [7.395, 0.229, 8.018], [2.162, 9.77, 5.33], [4.149, 7.168, 7.517], [7.429, 4.682, 5.534], [3.195, 5.057, 6.3], [1.643, 8.293, 5.713], [5.048, 3.718, 10.432], [4.79, 6.614, 10.004], [9.048, 9.944, 5.532], [7.467, 2.858, 7.448], [5.214, 8.119, 13.131], [1.778, 3.259, 11.67], [6.086, 6.933, 13.934], [4.41, 3.12, 7.444], [1.981, 0.748, 5.946], [4.567, 2.086, 10.393], [0.718, 1.659, 9.773], [5.34, 9.038, 8.886], [0.533, 3.82, 14.211], [7.337, 3.072, 5.84], [9.196, 7.953, 7.386], [1.437, 8.235, 7.31], [9.84, 5.93, 17.525], [3.215, 7.399, 19.968], [8.779, -0.236, 18.172], [1.528, -0.454, 23.164], [-0.225, 5.944, 23.589], [7.954, 0.055, 13.98], [1.531, 8.793, 21.58], [9.6, 5.082, 18.913], [5.029, 8.8, 21.577], [8.527, -0.453, 23.162], [5.028, 6.273, 21.778], [6.933, 0.946, 18.321], [5.028, -0.45, 23.161], [3.347, 0.652, 16.461], [3.715, 3.193, 14.547], [5.028, 1.023, 21.771], [1.714, 8.696, 19.444], [6.779, 7.387, 22.06], [6.779, 3.504, 23.534], [5.028, 4.799, 23.165], [-0.22, 2.132, 22.062], [3.279, 3.504, 23.537], [6.235, 3.495, 15.865], [7.826, 1.857, 14.911], [8.419, 3.582, 19.507], [9.091, 5.105, 16.279], [8.081, 3.635, 13.915], [2.142, 8.165, 17.535], [0.172, -0.553, 16.1], [-0.222, 3.502, 23.534], [8.529, 6.268, 21.768], [3.703, 4.634, 18.329], [6.781, 5.947, 23.587], [1.465, 2.388, 17.742], [6.779, 2.136, 22.06], [1.528, 6.265, 21.774], [9.506, 1.642, 15.847], [3.277, 7.385, 22.064], [9.497, 4.946, 14.333], [6.778, 8.754, 23.535], [-0.223, 8.752, 23.531], [6.748, 2.25, 19.968], [1.528, 1.015, 21.773], [6.779, 7.382, 19.968], [1.22, -0.019, 18.542], [3.276, 5.945, 23.592], [-0.282, 1.257, 17.673], [8.529, 1.018, 21.773], [3.621, 5.268, 11.922], [5.058, 7.242, 17.632], [2.326, 4.061, 13.446], [3.278, 2.136, 22.062], [4.848, 2.074, 15.815], [8.432, 2.342, 17.981], [5.016, 3.6, 19.373], [1.528, 4.796, 23.166], [5.028, 3.551, 21.579], [3.278, 0.695, 23.588], [3.28, 8.754, 23.538], [2.989, 1.111, 18.464], [6.777, 0.697, 23.586], [8.526, 8.796, 21.577], [-0.314, 2.45, 19.828], [5.034, 8.271, 19.32], [8.529, 3.545, 21.576], [-0.222, 0.694, 23.592], [6.403, -0.797, 18.94], [2.055, 9.579, 16.184], [5.058, 6.107, 14.94], [8.528, 4.798, 23.16], [3.592, -0.619, 19.257], [-0.221, 7.382, 22.06], [1.53, 3.544, 21.581], [-0.08, 7.82, 19.87], [6.742, 0.734, 16.36], [8.888, 7.282, 17.512], [7.194, 7.514, 14.992], [8.504, 9.269, 15.818], [2.877, 8.434, 14.903], [9.43, 8.346, 11.838], [4.987, 2.003, 18.017], [0.934, 5.786, 17.367], [8.467, 8.488, 19.354], [3.224, 7.306, 13.177], [6.69, 4.58, 18.832], [6.087, -0.037, 12.58], [4.497, 1.654, 11.918], [6.636, 5.739, 16.736], [5.754, 1.506, 14.177], [5.838, 3.747, 13.004], [1.458, 4.134, 19.223], [3.262, 2.452, 19.948], [3.129, 6.337, 16.514]]}, "notes_on_the_results": {"known_limit": "Where our DFT code holds a lanthanide's 4f shell in the core, it uses pslibrary's PAW files with an added f projector. That projector was set by agreement with VASP, so a repeat in VASP isn't wholly independent. "}, "run_times": ["melt and quench of 2 cells with the learned potential PET-MAD, 64 runs (164 atoms): 2,383 to 6,488 s each on 4 vCPUs (AMD EPYC, Intel Xeon).", "r²SCAN relaxation in our DFT code, 128 runs (164 atoms): 178 to 1,226 s each on 16 vCPUs (AMD EPYC, Intel Xeon).", "HSE06 single point in our DFT code, 4 runs (164 atoms): 500 to 1,017 s each on 16 vCPUs (AMD EPYC, Intel Xeon)."]}